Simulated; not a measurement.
{"formula": "CdZnTe2", "space_group": "P-4m2", "property": "electric field gradients and quadrupole couplings", "method": {"name": "r²SCAN+rVV10", "program": "dft", "known_error": "In our tests on 74 crystals, 83 quadrupole couplings of various elements lay typically 10% from the measured ones, and within 25% four times in five, though small ones can be far off."}, "notes": ["The gradients are for atoms at rest. Vzz is the tensor's principal value of largest size. A coupling is the size of eQVzz/h, for the isotope's tabulated quadrupole moment Q (Stone, IAEA, INDC(NDS)-0833, 2021).", "Spin–orbit coupling is left out, which can move the gradients at and beside Te. In our tests it moved some heavy elements' by next to nothing, and Bi's in Bi₂Se₃ by over half.", "The remaining notes are on the crystal's structure and ground state.", "The gap in r²SCAN+rVV10 is typically 20 to 30% too narrow, by our tests.", "With spin–orbit coupling a gap in r²SCAN+rVV10 is usually too narrow, so it needn't be nearer the real one than the gap without."], "values": {"sites": {"Cd": {"Vzz_1e21_V_per_m2": -2.4, "asymmetry": 0.0}, "Zn": {"Vzz_1e21_V_per_m2": 0.93, "asymmetry": 0.0, "Vzz_axis": "along c", "isotope": "67Zn", "quadrupole_coupling_size_MHz": 2.75, "highest_NQR_line_MHz": 0.826}, "Te": {"Vzz_1e21_V_per_m2": -4.9, "asymmetry": 0.59}}}, "structure": {"cell": {"a": 4.436, "c": 6.346}, "sites": [["Cd", "1a", 0, 0, 0], ["Zn", "1c", 0.5, 0.5, 0.5], ["Te", "2g", 0, 0.5, 0.2705]], "relaxed_in": "r²SCAN+rVV10", "starting_structure": "a calculated one from the Open Quantum Materials Database"}, "ground_state": {"method": "r²SCAN+rVV10", "program": "dft", "energy_above_hull_meV_per_atom": 12, "magnetic_order": "none"}, "notes_on_the_results": {"notes": ["The remaining notes are on the crystal's structure and ground state.", "Another structure of this formula, one from the Materials Project in space group I-42d, lies 8 meV per atom below the crystal."]}, "run_times": {"this_property": ["r²SCAN+rVV10 single point with electric field gradients (4 atoms, 294 k-points): 7 s on 4 vCPUs (AMD EPYC)."]}}